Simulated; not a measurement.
{"material": "amorphous Ge₀.₉La₀.₁O₁.₄₂N₀.₃₅ on GaN", "family": "amorphous insulators on GaN and silicon carbide", "design": {"channel": "GaN", "host": "Ge", "guest": "La", "share": 0.1, "nitrogen": 0.2}, "what": "one periodic stack of amorphous Ge₀.₉La₀.₁O₁.₄₂N₀.₃₅ and GaN(0001), with two interfaces", "formula": "Ga120La4Ge37H18N136O65", "method": "Quenched from the melt with the learned potential PET-MAD, and partly relaxed in r²SCAN with the channel's inner planes held. The barriers use this stack's line-up, HSE06 edges for the channel, and dielectric-dependent PBE0 edges for the vibrating glass. The channel is two mirrored halves, whose backs are capped with hydrogen and face each other across a gap.", "check_against_measurements": {"summary": "Barriers for holes were compared with 18 photoemission values from three groups, mostly of simple oxides on GaN. A change of insulator within one group's values was 0.63 eV off, against 1.03 eV for predicting no change, but among the metal oxides alone it was hardly better than predicting no change. Barriers for electrons failed the same check (1.6 eV off, no better than no change), and oxynitrides, the interface's own dipole and the other properties are unchecked.", "properties": {"barrier for holes": {"bar": "missed, with an error in a change of 0.63 eV, where 0.5 was allowed and predicting no change gives 1.03", "least_change_taken_as_resolved": "0.65 eV"}}, "failed": {"barrier for electrons": "an error in a change of 1.63 eV, against a bar of 0.50 and 1.60 for predicting no change"}}, "known_limit": "Against 12 measured cases on GaN and SiC, ten of this method's conduction edges were within about 0.8 eV, as often high as low. MgO's was about 3 eV too low, and that of an oxide of Al and Ti 1.5 eV too high. So a change in the barrier for electrons between insulators was no better than predicting none.", "caveats": ["By our own rule, a cell is partly crystallised if its cations' strongest Bragg peak is over half a perfect crystal's. Glassy ones have 0.15 to 0.4 of it, and some lie between.", "The hybrid's gaps of these glasses can miss those of real films by about 2 eV either way. Silica's is 9.9 eV against a measured 8.9 (Afanas'ev and Stesmans, 2000), and MgO's barriers on GaN are 2.3 eV for holes and 0.1 for electrons, against a measured 1.2 and 2.8 (Supardan and colleagues, 2019)."], "quench_ps": 13.8, "partly_crystallised": false, "strongest_bragg_peak_of_the_cations": 0.316, "barriers_ev": {"electrons": 1.29, "holes": 0.582}, "r2scan_gap_at_one_k_point_ev": 0.021, "largest_force_left_ev_angstrom": 0.099, "structure_from_learned_potential": {"lattice_angstrom": [[9.567, 5.524, 0.0], [-9.567, 5.524, 0.0], [0.0, 0.0, 50.042]], "sites_fractional": [["Ga", 0.0033, 0.5026, 0.5609], ["Ga", 0.1716, 0.8313, 0.5616], ["Ga", 0.0033, 0.0012, 0.561], ["Ga", 0.1714, 0.333, 0.5598], ["Ga", 0.3318, 0.6642, 0.5602], ["Ga", 0.3379, 0.1675, 0.5581], ["Ga", 0.5064, 0.5056, 0.5588], ["Ga", 0.6698, 0.8412, 0.5606], ["Ga", 0.5045, 0.999, 0.5588], ["Ga", 0.6658, 0.3309, 0.5599], ["Ga", 0.8351, 0.668, 0.561], ["Ga", 0.8409, 0.1746, 0.5603], ["N", 0.1689, 0.6672, 0.5466], ["N", 0.3376, 0.0005, 0.5476], ["N", 0.1701, 0.1673, 0.5475], ["N", 0.3365, 0.4988, 0.5475], ["N", 0.4994, 0.8311, 0.5475], ["N", 0.5012, 0.3371, 0.5471], ["N", 0.6705, 0.6733, 0.5474], ["N", 0.8387, 0.0054, 0.5482], ["N", 0.6712, 0.1666, 0.5471], ["N", 0.8325, 0.4992, 0.5484], ["N", 0.0044, 0.8344, 0.5489], ["N", 0.0093, 0.3386, 0.5475], ["Ga", 0.1668, 0.6668, 0.5086], ["Ga", 0.3332, 0.9989, 0.5085], ["Ga", 0.1666, 0.1667, 0.5084], ["Ga", 0.3334, 0.4999, 0.5085], ["Ga", 0.4998, 0.8325, 0.5086], ["Ga", 0.5004, 0.3341, 0.5082], ["Ga", 0.6676, 0.668, 0.5086], ["Ga", 0.8341, 0.0008, 0.509], ["Ga", 0.6676, 0.1668, 0.5084], ["Ga", 0.8335, 0.5002, 0.5092], ["Ga", 0.0009, 0.8334, 0.5094], ["Ga", 0.0014, 0.3346, 0.5086], ["N", 0.0, 0.5, 0.496], ["N", 0.1667, 0.8333, 0.496], ["N", 0.0, 0.0, 0.496], ["N", 0.1667, 0.3333, 0.496], ["N", 0.3333, 0.6667, 0.496], ["N", 0.3333, 0.1667, 0.496], ["N", 0.5, 0.5, 0.496], ["N", 0.6667, 0.8333, 0.496], ["N", 0.5, 0.0, 0.496], ["N", 0.6667, 0.3333, 0.496], ["N", 0.8333, 0.6667, 0.496], ["N", 0.8333, 0.1667, 0.496], ["Ga", 0.0, 0.5, 0.4569], ["Ga", 0.1667, 0.8333, 0.4569], ["Ga", 0.0, 0.0, 0.4569], ["Ga", 0.1667, 0.3333, 0.4569], ["Ga", 0.3333, 0.6667, 0.4569], ["Ga", 0.3333, 0.1667, 0.4569], ["Ga", 0.5, 0.5, 0.4569], ["Ga", 0.6667, 0.8333, 0.4569], ["Ga", 0.5, 0.0, 0.4569], ["Ga", 0.6667, 0.3333, 0.4569], ["Ga", 0.8333, 0.6667, 0.4569], ["Ga", 0.8333, 0.1667, 0.4569], ["N", 0.1667, 0.6667, 0.4441], ["N", 0.3333, 1.0, 0.4441], ["N", 0.1667, 0.1667, 0.4441], ["N", 0.3333, 0.5, 0.4441], ["N", 0.5, 0.8333, 0.4441], ["N", 0.5, 0.3333, 0.4441], ["N", 0.6667, 0.6667, 0.4441], ["N", 0.8333, 1.0, 0.4441], ["N", 0.6667, 0.1667, 0.4441], ["N", 0.8333, 0.5, 0.4441], ["N", 0.0, 0.8333, 0.4441], ["N", 1.0, 0.3333, 0.4441], ["Ga", 0.1667, 0.6667, 0.405], ["Ga", 0.3333, 1.0, 0.405], ["Ga", 0.1667, 0.1667, 0.405], ["Ga", 0.3333, 0.5, 0.405], ["Ga", 0.5, 0.8333, 0.405], ["Ga", 0.5, 0.3333, 0.405], ["Ga", 0.6667, 0.6667, 0.405], ["Ga", 0.8333, 1.0, 0.405], ["Ga", 0.6667, 0.1667, 0.405], ["Ga", 0.8333, 0.5, 0.405], ["Ga", 0.0, 0.8333, 0.405], ["Ga", 1.0, 0.3333, 0.405], ["N", 0.0, 0.5, 0.3922], ["N", 0.1667, 0.8333, 0.3922], ["N", 0.0, 0.0, 0.3922], ["N", 0.1667, 0.3333, 0.3922], ["N", 0.3333, 0.6667, 0.3922], ["N", 0.3333, 0.1667, 0.3922], ["N", 0.5, 0.5, 0.3922], ["N", 0.6667, 0.8333, 0.3922], ["N", 0.5, 0.0, 0.3922], ["N", 0.6667, 0.3333, 0.3922], ["N", 0.8333, 0.6667, 0.3922], ["N", 0.8333, 0.1667, 0.3922], ["Ga", 0.0, 0.5, 0.3531], ["Ga", 0.1667, 0.8333, 0.3531], ["Ga", 0.0, 0.0, 0.3531], ["Ga", 0.1667, 0.3333, 0.3531], ["Ga", 0.3333, 0.6667, 0.3531], ["Ga", 0.3333, 0.1667, 0.3531], ["Ga", 0.5, 0.5, 0.3531], ["Ga", 0.6667, 0.8333, 0.3531], ["Ga", 0.5, 0.0, 0.3531], ["Ga", 0.6667, 0.3333, 0.3531], ["Ga", 0.8333, 0.6667, 0.3531], ["Ga", 0.8333, 0.1667, 0.3531], ["N", 0.1667, 0.6667, 0.3403], ["N", 0.3333, 1.0, 0.3403], ["N", 0.1667, 0.1667, 0.3403], ["N", 0.3333, 0.5, 0.3403], ["N", 0.5, 0.8333, 0.3403], ["N", 0.5, 0.3333, 0.3403], ["N", 0.6667, 0.6667, 0.3403], ["N", 0.8333, 1.0, 0.3403], ["N", 0.6667, 0.1667, 0.3403], ["N", 0.8333, 0.5, 0.3403], ["N", 0.0, 0.8333, 0.3403], ["N", 1.0, 0.3333, 0.3403], ["H", 0.3333, 1.0, 0.3199], ["H", 0.1667, 0.1667, 0.3199], ["H", 0.3333, 0.5, 0.3199], ["H", 0.5, 0.8333, 0.3199], ["H", 0.6667, 0.6667, 0.3199], ["H", 0.6667, 0.1667, 0.3199], ["H", 0.8333, 0.5, 0.3199], ["H", 0.0, 0.8333, 0.3199], ["H", 1.0, 0.3333, 0.3199], ["Ga", 0.9989, 0.5001, 0.9988], ["Ga", 0.17, 0.8366, 0.9978], ["Ga", 0.0053, 0.0034, 0.0009], ["Ga", 0.1658, 0.3369, 0.9987], ["Ga", 0.3328, 0.6678, 0.0021], ["Ga", 0.3339, 0.1676, 0.9991], ["Ga", 0.4991, 0.5027, 0.0012], ["Ga", 0.6773, 0.8405, 0.0019], ["Ga", 0.5036, 0.0026, 0.9987], ["Ga", 0.6631, 0.3359, 0.9977], ["Ga", 0.8343, 0.6673, 0.9987], ["Ga", 0.8375, 0.1711, 0.0019], ["N", 0.1657, 0.6692, 0.0123], ["N", 0.337, 0.0018, 0.0126], ["N", 0.169, 0.1717, 0.0125], ["N", 0.3313, 0.5017, 0.0135], ["N", 0.5045, 0.8354, 0.0127], ["N", 0.4983, 0.3348, 0.0132], ["N", 0.6685, 0.6684, 0.0132], ["N", 0.8422, 0.008, 0.0149], ["N", 0.6666, 0.1697, 0.0119], ["N", 0.8314, 0.5004, 0.0117], ["N", 0.0032, 0.8336, 0.0126], ["N", 0.0024, 0.3381, 0.0139], ["Ga", 0.1655, 0.6671, 0.0514], ["Ga", 0.3337, 0.0002, 0.0512], ["Ga", 0.1673, 0.1678, 0.0514], ["Ga", 0.3326, 0.4995, 0.052], ["Ga", 0.5009, 0.8342, 0.0518], ["Ga", 0.4998, 0.3329, 0.0516], ["Ga", 0.6674, 0.6666, 0.0518], ["Ga", 0.8353, 0.0015, 0.0528], ["Ga", 0.6661, 0.1674, 0.0512], ["Ga", 0.8328, 0.4997, 0.0509], ["Ga", 0.0006, 0.8329, 0.0513], ["Ga", 0.001, 0.3345, 0.0519], ["N", 0.0, 0.5, 0.0647], ["N", 0.1667, 0.8333, 0.0647], ["N", 0.0, 0.0, 0.0647], ["N", 0.1667, 0.3333, 0.0647], ["N", 0.3333, 0.6667, 0.0647], ["N", 0.3333, 0.1667, 0.0647], ["N", 0.5, 0.5, 0.0647], ["N", 0.6667, 0.8333, 0.0647], ["N", 0.5, 0.0, 0.0647], ["N", 0.6667, 0.3333, 0.0647], ["N", 0.8333, 0.6667, 0.0647], ["N", 0.8333, 0.1667, 0.0647], ["Ga", 0.0, 0.5, 0.1038], ["Ga", 0.1667, 0.8333, 0.1038], ["Ga", 0.0, 0.0, 0.1038], ["Ga", 0.1667, 0.3333, 0.1038], ["Ga", 0.3333, 0.6667, 0.1038], ["Ga", 0.3333, 0.1667, 0.1038], ["Ga", 0.5, 0.5, 0.1038], ["Ga", 0.6667, 0.8333, 0.1038], ["Ga", 0.5, 0.0, 0.1038], ["Ga", 0.6667, 0.3333, 0.1038], ["Ga", 0.8333, 0.6667, 0.1038], ["Ga", 0.8333, 0.1667, 0.1038], ["N", 0.1667, 0.6667, 0.1166], ["N", 0.3333, 1.0, 0.1166], ["N", 0.1667, 0.1667, 0.1166], ["N", 0.3333, 0.5, 0.1166], ["N", 0.5, 0.8333, 0.1166], ["N", 0.5, 0.3333, 0.1166], ["N", 0.6667, 0.6667, 0.1166], ["N", 0.8333, 1.0, 0.1166], ["N", 0.6667, 0.1667, 0.1166], ["N", 0.8333, 0.5, 0.1166], ["N", 0.0, 0.8333, 0.1166], ["N", 1.0, 0.3333, 0.1166], ["Ga", 0.1667, 0.6667, 0.1557], ["Ga", 0.3333, 1.0, 0.1557], ["Ga", 0.1667, 0.1667, 0.1557], ["Ga", 0.3333, 0.5, 0.1557], ["Ga", 0.5, 0.8333, 0.1557], ["Ga", 0.5, 0.3333, 0.1557], ["Ga", 0.6667, 0.6667, 0.1557], ["Ga", 0.8333, 1.0, 0.1557], ["Ga", 0.6667, 0.1667, 0.1557], ["Ga", 0.8333, 0.5, 0.1557], ["Ga", 0.0, 0.8333, 0.1557], ["Ga", 1.0, 0.3333, 0.1557], ["N", 0.0, 0.5, 0.1685], ["N", 0.1667, 0.8333, 0.1685], ["N", 0.0, 0.0, 0.1685], ["N", 0.1667, 0.3333, 0.1685], ["N", 0.3333, 0.6667, 0.1685], ["N", 0.3333, 0.1667, 0.1685], ["N", 0.5, 0.5, 0.1685], ["N", 0.6667, 0.8333, 0.1685], ["N", 0.5, 0.0, 0.1685], ["N", 0.6667, 0.3333, 0.1685], ["N", 0.8333, 0.6667, 0.1685], ["N", 0.8333, 0.1667, 0.1685], ["Ga", 0.0, 0.5, 0.2076], ["Ga", 0.1667, 0.8333, 0.2076], ["Ga", 0.0, 0.0, 0.2076], ["Ga", 0.1667, 0.3333, 0.2076], ["Ga", 0.3333, 0.6667, 0.2076], ["Ga", 0.3333, 0.1667, 0.2076], ["Ga", 0.5, 0.5, 0.2076], ["Ga", 0.6667, 0.8333, 0.2076], ["Ga", 0.5, 0.0, 0.2076], ["Ga", 0.6667, 0.3333, 0.2076], ["Ga", 0.8333, 0.6667, 0.2076], ["Ga", 0.8333, 0.1667, 0.2076], ["N", 0.1667, 0.6667, 0.2204], ["N", 0.3333, 1.0, 0.2204], ["N", 0.1667, 0.1667, 0.2204], ["N", 0.3333, 0.5, 0.2204], ["N", 0.5, 0.8333, 0.2204], ["N", 0.5, 0.3333, 0.2204], ["N", 0.6667, 0.6667, 0.2204], ["N", 0.8333, 1.0, 0.2204], ["N", 0.6667, 0.1667, 0.2204], ["N", 0.8333, 0.5, 0.2204], ["N", 0.0, 0.8333, 0.2204], ["N", 1.0, 0.3333, 0.2204], ["H", 0.3333, 1.0, 0.2408], ["H", 0.1667, 0.1667, 0.2408], ["H", 0.3333, 0.5, 0.2408], ["H", 0.5, 0.8333, 0.2408], ["H", 0.6667, 0.6667, 0.2408], ["H", 0.6667, 0.1667, 0.2408], ["H", 0.8333, 0.5, 0.2408], ["H", 0.0, 0.8333, 0.2408], ["H", 1.0, 0.3333, 0.2408], ["N", 0.1469, 0.6366, 0.6471], ["Ge", 0.1654, 0.6601, 0.6116], ["O", 0.4353, 0.7486, 0.729], ["O", 0.5617, 0.7644, 0.9348], ["O", 0.4525, 0.1818, 0.8619], ["O", 0.1817, 0.5329, 0.8155], ["O", 0.4924, 0.3171, 0.8208], ["O", 0.5178, 0.0051, 0.597], ["O", 0.3708, 0.5083, 0.6461], ["O", 0.7316, 0.9457, 0.7496], ["O", 0.9373, 0.0284, 0.6715], ["N", 0.3288, 0.1693, 0.9613], ["O", 0.4205, 0.4265, 0.8658], ["Ge", 0.195, 0.0103, 0.9447], ["O", 0.7035, 0.2852, 0.6876], ["Ge", 0.4763, 0.7526, 0.9032], ["O", 0.0682, 0.8633, 0.6793], ["O", 0.7361, 0.0854, 0.6381], ["Ge", 0.0451, 0.39, 0.7339], ["O", 0.2016, 0.1452, 0.7], ["O", 0.0309, 0.9811, 0.9636], ["Ge", 0.9928, 0.3388, 0.9494], ["O", 0.4916, 0.068, 0.8101], ["O", 0.5097, 0.9717, 0.9619], ["Ge", 0.0928, 0.0324, 0.675], ["Ge", 0.8001, 0.1697, 0.8198], ["Ge", 0.6052, 0.585, 0.7219], ["O", 0.2263, 0.2138, 0.7563], ["O", 0.8085, 0.6764, 0.597], ["N", 0.9277, 0.2755, 0.9163], ["O", 0.017, 0.225, 0.7224], ["Ge", 0.7854, 0.9188, 0.8613], ["Ge", 0.2555, 0.6834, 0.7357], ["O", 0.2313, 0.702, 0.7691], ["Ge", 0.3663, 0.4037, 0.8988], ["O", 0.1927, 0.1243, 0.8558], ["O", 0.545, 0.3915, 0.6597], ["Ge", 0.3586, 0.2709, 0.8469], ["O", 0.6686, 0.6803, 0.6449], ["Ge", 0.1822, 0.1445, 0.6129], ["N", 0.1763, 0.5302, 0.715], ["Ge", 0.1361, 0.3703, 0.8303], ["O", 0.0996, 0.3877, 0.8638], ["Ge", 0.0523, 0.7366, 0.7023], ["O", 0.6108, 0.8792, 0.8845], ["O", 0.5578, 0.2654, 0.7681], ["Ge", 0.1352, 0.09, 0.8896], ["Ge", 0.4773, 0.3332, 0.9497], ["N", 0.2054, 0.8592, 0.96], ["Ge", 0.6365, 0.3002, 0.6563], ["N", 0.1576, 0.9742, 0.9102], ["Ge", 0.5315, 0.5367, 0.661], ["O", 0.5109, 0.5385, 0.5974], ["O", 0.9858, 0.4812, 0.9627], ["Ge", 0.5784, 0.1301, 0.7787], ["O", 0.7339, 0.2666, 0.8369], ["O", 0.9753, 0.3283, 0.653], ["O", 0.8466, 0.9016, 0.9197], ["O", 0.9896, 0.9669, 0.7326], ["Ge", 0.9726, 0.5003, 0.6556], ["O", 0.8837, 0.226, 0.5952], ["O", 0.3731, 0.8278, 0.914], ["O", 0.3286, 0.1403, 0.5966], ["Ge", 0.5536, 0.2031, 0.8341], ["Ge", 0.9247, 0.6776, 0.7694], ["O", 0.504, 0.5418, 0.7493], ["Ge", 0.0997, 0.5519, 0.7873], ["O", 0.6703, 0.4679, 0.7192], ["O", 0.3323, 0.6726, 0.9636], ["N", 0.3022, 0.6256, 0.5974], ["O", 0.5024, 0.5782, 0.6927], ["O", 0.2316, 0.7943, 0.7103], ["Ge", 0.6031, 0.9372, 0.6205], ["N", 0.3673, 0.5615, 0.9102], ["O", 0.1494, 0.3535, 0.9625], ["Ge", 0.4258, 0.5949, 0.9458], ["O", 0.9795, 0.2448, 0.8161], ["Ge", 0.1181, 0.1423, 0.7303], ["O", 0.7512, 0.8887, 0.9683], ["O", 0.6121, 0.2888, 0.5943], ["N", 0.8222, 0.7542, 0.7742], ["O", 0.1989, 0.1206, 0.646], ["Ge", 0.8008, 0.4362, 0.7085], ["Ge", 0.577, 0.9198, 0.7345], ["La", 0.3615, 0.7149, 0.6785], ["O", 0.8674, 0.3481, 0.7276], ["O", 0.8387, 0.6863, 0.9622], ["N", 0.4744, 0.4891, 0.9639], ["O", 0.6268, 0.335, 0.962], ["Ge", 0.8234, 0.8534, 0.7463], ["O", 0.0294, 0.0321, 0.5972], ["Ge", 0.3473, 0.8383, 0.9484], ["O", 0.2022, 0.821, 0.5972], ["La", 0.7324, 0.0243, 0.93], ["O", 0.5069, 0.999, 0.754], ["N", 0.8008, 0.3973, 0.6363], ["La", 0.4214, 0.3598, 0.7783], ["Ge", 0.8607, 0.8419, 0.9501], ["O", 0.4862, 0.8273, 0.6433], ["O", 0.7434, 0.7536, 0.7169], ["O", 0.2695, 0.3337, 0.8215], ["Ge", 0.4875, 0.1446, 0.6118], ["O", 0.9737, 0.6798, 0.7341], ["N", 0.1913, 0.2641, 0.9041], ["Ge", 0.041, 0.2737, 0.8916], ["O", 0.7467, 0.158, 0.7864], ["O", 0.0766, 0.4056, 0.768], ["Ge", 0.68, 0.7008, 0.6105], ["O", 0.8513, 0.1846, 0.9655], ["La", 0.8232, 0.1284, 0.6883], ["Ge", 0.8464, 0.2628, 0.6263], ["O", 0.4822, 0.3626, 0.9154], ["N", 0.9505, 0.5714, 0.791], ["O", 0.96, 0.0879, 0.8804], ["N", 0.5041, 0.1312, 0.6458], ["N", 0.9337, 0.5656, 0.6862], ["O", 0.605, 0.9626, 0.7007], ["N", 0.6682, 0.8487, 0.5987], ["Ge", 0.3439, 0.5049, 0.6116], ["O", 0.0101, 0.528, 0.5966], ["O", 0.2253, 0.324, 0.5998], ["O", 0.7439, 0.0168, 0.8379]]}, "structure_after_r2scan": {"lattice_angstrom": [[9.567, 5.524, 0.0], [-9.567, 5.524, 0.0], [0.0, 0.0, 50.042]], "sites_fractional": [["Ga", 0.9989, 0.4995, 0.5609], ["Ga", 0.1679, 0.8284, 0.5621], ["Ga", 0.9984, 0.9974, 0.5607], ["Ga", 0.1672, 0.3293, 0.5599], ["Ga", 0.3272, 0.6606, 0.5606], ["Ga", 0.3333, 0.1644, 0.5584], ["Ga", 0.5022, 0.5022, 0.5588], ["Ga", 0.6659, 0.8373, 0.5607], ["Ga", 0.5012, 0.9959, 0.5586], ["Ga", 0.6609, 0.3266, 0.5603], ["Ga", 0.8312, 0.6645, 0.5615], ["Ga", 0.8373, 0.171, 0.5606], ["N", 0.1651, 0.6646, 0.5468], ["N", 0.3341, 0.9977, 0.5478], ["N", 0.1661, 0.164, 0.5474], ["N", 0.3326, 0.4958, 0.5476], ["N", 0.4958, 0.8276, 0.5475], ["N", 0.4972, 0.3339, 0.5472], ["N", 0.6669, 0.6698, 0.5475], ["N", 0.8344, 0.0019, 0.5481], ["N", 0.6683, 0.1638, 0.5472], ["N", 0.8278, 0.4955, 0.5486], ["N", 0.0008, 0.8309, 0.549], ["N", 0.0051, 0.3354, 0.5477], ["Ga", 0.1664, 0.6666, 0.5087], ["Ga", 0.3328, 0.9986, 0.5087], ["Ga", 0.1662, 0.1665, 0.5084], ["Ga", 0.333, 0.4996, 0.5086], ["Ga", 0.4993, 0.832, 0.5086], ["Ga", 0.5, 0.3338, 0.5083], ["Ga", 0.6673, 0.6677, 0.5087], ["Ga", 0.8335, 0.0005, 0.509], ["Ga", 0.6675, 0.1666, 0.5085], ["Ga", 0.8328, 0.4997, 0.5093], ["Ga", 0.0004, 0.8327, 0.5095], ["Ga", 0.001, 0.3342, 0.5088], ["N", 0.0, 0.5, 0.496], ["N", 0.1667, 0.8333, 0.496], ["N", 0.0, 0.0, 0.496], ["N", 0.1667, 0.3333, 0.496], ["N", 0.3333, 0.6667, 0.496], ["N", 0.3333, 0.1667, 0.496], ["N", 0.5, 0.5, 0.496], ["N", 0.6667, 0.8333, 0.496], ["N", 0.5, 0.0, 0.496], ["N", 0.6667, 0.3333, 0.496], ["N", 0.8333, 0.6667, 0.496], ["N", 0.8333, 0.1667, 0.496], ["Ga", 0.0, 0.5, 0.4569], ["Ga", 0.1667, 0.8333, 0.4569], ["Ga", 0.0, 0.0, 0.4569], ["Ga", 0.1667, 0.3333, 0.4569], ["Ga", 0.3333, 0.6667, 0.4569], ["Ga", 0.3333, 0.1667, 0.4569], ["Ga", 0.5, 0.5, 0.4569], ["Ga", 0.6667, 0.8333, 0.4569], ["Ga", 0.5, 0.0, 0.4569], ["Ga", 0.6667, 0.3333, 0.4569], ["Ga", 0.8333, 0.6667, 0.4569], ["Ga", 0.8333, 0.1667, 0.4569], ["N", 0.1667, 0.6667, 0.4441], ["N", 0.3333, 1.0, 0.4441], ["N", 0.1667, 0.1667, 0.4441], ["N", 0.3333, 0.5, 0.4441], ["N", 0.5, 0.8333, 0.4441], ["N", 0.5, 0.3333, 0.4441], ["N", 0.6667, 0.6667, 0.4441], ["N", 0.8333, 1.0, 0.4441], ["N", 0.6667, 0.1667, 0.4441], ["N", 0.8333, 0.5, 0.4441], ["N", 0.0, 0.8333, 0.4441], ["N", 1.0, 0.3333, 0.4441], ["Ga", 0.1667, 0.6667, 0.405], ["Ga", 0.3333, 1.0, 0.405], ["Ga", 0.1667, 0.1667, 0.405], ["Ga", 0.3333, 0.5, 0.405], ["Ga", 0.5, 0.8333, 0.405], ["Ga", 0.5, 0.3333, 0.405], ["Ga", 0.6667, 0.6667, 0.405], ["Ga", 0.8333, 1.0, 0.405], ["Ga", 0.6667, 0.1667, 0.405], ["Ga", 0.8333, 0.5, 0.405], ["Ga", 0.0, 0.8333, 0.405], ["Ga", 1.0, 0.3333, 0.405], ["N", 0.0, 0.5, 0.3922], ["N", 0.1667, 0.8333, 0.3922], ["N", 0.0, 0.0, 0.3922], ["N", 0.1667, 0.3333, 0.3922], ["N", 0.3333, 0.6667, 0.3922], ["N", 0.3333, 0.1667, 0.3922], ["N", 0.5, 0.5, 0.3922], ["N", 0.6667, 0.8333, 0.3922], ["N", 0.5, 0.0, 0.3922], ["N", 0.6667, 0.3333, 0.3922], ["N", 0.8333, 0.6667, 0.3922], ["N", 0.8333, 0.1667, 0.3922], ["Ga", 0.0, 0.5, 0.3531], ["Ga", 0.1667, 0.8333, 0.3531], ["Ga", 0.0, 0.0, 0.3531], ["Ga", 0.1667, 0.3333, 0.3531], ["Ga", 0.3333, 0.6667, 0.3531], ["Ga", 0.3333, 0.1667, 0.3531], ["Ga", 0.5, 0.5, 0.3531], ["Ga", 0.6667, 0.8333, 0.3531], ["Ga", 0.5, 0.0, 0.3531], ["Ga", 0.6667, 0.3333, 0.3531], ["Ga", 0.8333, 0.6667, 0.3531], ["Ga", 0.8333, 0.1667, 0.3531], ["N", 0.1667, 0.6667, 0.3403], ["N", 0.3333, 1.0, 0.3403], ["N", 0.1667, 0.1667, 0.3403], ["N", 0.3333, 0.5, 0.3403], ["N", 0.5, 0.8333, 0.3403], ["N", 0.5, 0.3333, 0.3403], ["N", 0.6667, 0.6667, 0.3403], ["N", 0.8333, 1.0, 0.3403], ["N", 0.6667, 0.1667, 0.3403], ["N", 0.8333, 0.5, 0.3403], ["N", 0.0, 0.8333, 0.3403], ["N", 1.0, 0.3333, 0.3403], ["H", 0.3333, 1.0, 0.3199], ["H", 0.1667, 0.1667, 0.3199], ["H", 0.3333, 0.5, 0.3199], ["H", 0.5, 0.8333, 0.3199], ["H", 0.6667, 0.6667, 0.3199], ["H", 0.6667, 0.1667, 0.3199], ["H", 0.8333, 0.5, 0.3199], ["H", 0.0, 0.8333, 0.3199], ["H", 1.0, 0.3333, 0.3199], ["Ga", 0.9971, 0.4992, 0.9999], ["Ga", 0.1693, 0.8357, 0.9985], ["Ga", 0.0041, 0.002, 0.0018], ["Ga", 0.1642, 0.3362, 0.9991], ["Ga", 0.3324, 0.6669, 0.0023], ["Ga", 0.3328, 0.1669, 0.9996], ["Ga", 0.4983, 0.5022, 0.0012], ["Ga", 0.6755, 0.8382, 0.0017], ["Ga", 0.5032, 0.0014, 0.9986], ["Ga", 0.662, 0.3351, 0.9979], ["Ga", 0.8336, 0.6652, 0.0001], ["Ga", 0.8356, 0.1687, 0.0019], ["N", 0.1656, 0.6686, 0.0124], ["N", 0.3369, 0.0015, 0.0125], ["N", 0.1679, 0.1708, 0.0126], ["N", 0.3305, 0.5008, 0.0134], ["N", 0.504, 0.8348, 0.0126], ["N", 0.4972, 0.3342, 0.0131], ["N", 0.6676, 0.6674, 0.0133], ["N", 0.84, 0.0051, 0.0146], ["N", 0.6657, 0.1689, 0.0117], ["N", 0.8296, 0.4981, 0.0124], ["N", 0.0029, 0.8329, 0.013], ["N", 0.0005, 0.3359, 0.014], ["Ga", 0.1657, 0.6671, 0.0516], ["Ga", 0.3339, 0.0003, 0.0514], ["Ga", 0.1673, 0.168, 0.0517], ["Ga", 0.3325, 0.4994, 0.0521], ["Ga", 0.5009, 0.8343, 0.0518], ["Ga", 0.4998, 0.333, 0.0517], ["Ga", 0.667, 0.6665, 0.052], ["Ga", 0.8347, 0.0011, 0.0528], ["Ga", 0.6659, 0.1673, 0.0512], ["Ga", 0.8323, 0.4992, 0.0514], ["Ga", 0.0007, 0.8328, 0.0518], ["Ga", 0.0007, 0.334, 0.0521], ["N", 0.0, 0.5, 0.0647], ["N", 0.1667, 0.8333, 0.0647], ["N", 0.0, 0.0, 0.0647], ["N", 0.1667, 0.3333, 0.0647], ["N", 0.3333, 0.6667, 0.0647], ["N", 0.3333, 0.1667, 0.0647], ["N", 0.5, 0.5, 0.0647], ["N", 0.6667, 0.8333, 0.0647], ["N", 0.5, 0.0, 0.0647], ["N", 0.6667, 0.3333, 0.0647], ["N", 0.8333, 0.6667, 0.0647], ["N", 0.8333, 0.1667, 0.0647], ["Ga", 0.0, 0.5, 0.1038], ["Ga", 0.1667, 0.8333, 0.1038], ["Ga", 0.0, 0.0, 0.1038], ["Ga", 0.1667, 0.3333, 0.1038], ["Ga", 0.3333, 0.6667, 0.1038], ["Ga", 0.3333, 0.1667, 0.1038], ["Ga", 0.5, 0.5, 0.1038], ["Ga", 0.6667, 0.8333, 0.1038], ["Ga", 0.5, 0.0, 0.1038], ["Ga", 0.6667, 0.3333, 0.1038], ["Ga", 0.8333, 0.6667, 0.1038], ["Ga", 0.8333, 0.1667, 0.1038], ["N", 0.1667, 0.6667, 0.1166], ["N", 0.3333, 1.0, 0.1166], ["N", 0.1667, 0.1667, 0.1166], ["N", 0.3333, 0.5, 0.1166], ["N", 0.5, 0.8333, 0.1166], ["N", 0.5, 0.3333, 0.1166], ["N", 0.6667, 0.6667, 0.1166], ["N", 0.8333, 1.0, 0.1166], ["N", 0.6667, 0.1667, 0.1166], ["N", 0.8333, 0.5, 0.1166], ["N", 0.0, 0.8333, 0.1166], ["N", 1.0, 0.3333, 0.1166], ["Ga", 0.1667, 0.6667, 0.1557], ["Ga", 0.3333, 1.0, 0.1557], ["Ga", 0.1667, 0.1667, 0.1557], ["Ga", 0.3333, 0.5, 0.1557], ["Ga", 0.5, 0.8333, 0.1557], ["Ga", 0.5, 0.3333, 0.1557], ["Ga", 0.6667, 0.6667, 0.1557], ["Ga", 0.8333, 1.0, 0.1557], ["Ga", 0.6667, 0.1667, 0.1557], ["Ga", 0.8333, 0.5, 0.1557], ["Ga", 0.0, 0.8333, 0.1557], ["Ga", 1.0, 0.3333, 0.1557], ["N", 0.0, 0.5, 0.1685], ["N", 0.1667, 0.8333, 0.1685], ["N", 0.0, 0.0, 0.1685], ["N", 0.1667, 0.3333, 0.1685], ["N", 0.3333, 0.6667, 0.1685], ["N", 0.3333, 0.1667, 0.1685], ["N", 0.5, 0.5, 0.1685], ["N", 0.6667, 0.8333, 0.1685], ["N", 0.5, 0.0, 0.1685], ["N", 0.6667, 0.3333, 0.1685], ["N", 0.8333, 0.6667, 0.1685], ["N", 0.8333, 0.1667, 0.1685], ["Ga", 0.0, 0.5, 0.2076], ["Ga", 0.1667, 0.8333, 0.2076], ["Ga", 0.0, 0.0, 0.2076], ["Ga", 0.1667, 0.3333, 0.2076], ["Ga", 0.3333, 0.6667, 0.2076], ["Ga", 0.3333, 0.1667, 0.2076], ["Ga", 0.5, 0.5, 0.2076], ["Ga", 0.6667, 0.8333, 0.2076], ["Ga", 0.5, 0.0, 0.2076], ["Ga", 0.6667, 0.3333, 0.2076], ["Ga", 0.8333, 0.6667, 0.2076], ["Ga", 0.8333, 0.1667, 0.2076], ["N", 0.1667, 0.6667, 0.2204], ["N", 0.3333, 1.0, 0.2204], ["N", 0.1667, 0.1667, 0.2204], ["N", 0.3333, 0.5, 0.2204], ["N", 0.5, 0.8333, 0.2204], ["N", 0.5, 0.3333, 0.2204], ["N", 0.6667, 0.6667, 0.2204], ["N", 0.8333, 1.0, 0.2204], ["N", 0.6667, 0.1667, 0.2204], ["N", 0.8333, 0.5, 0.2204], ["N", 0.0, 0.8333, 0.2204], ["N", 1.0, 0.3333, 0.2204], ["H", 0.3333, 1.0, 0.2408], ["H", 0.1667, 0.1667, 0.2408], ["H", 0.3333, 0.5, 0.2408], ["H", 0.5, 0.8333, 0.2408], ["H", 0.6667, 0.6667, 0.2408], ["H", 0.6667, 0.1667, 0.2408], ["H", 0.8333, 0.5, 0.2408], ["H", 0.0, 0.8333, 0.2408], ["H", 1.0, 0.3333, 0.2408], ["N", 0.1305, 0.6243, 0.6475], ["Ge", 0.1534, 0.6511, 0.612], ["O", 0.4068, 0.7256, 0.7302], ["O", 0.5554, 0.7626, 0.9319], ["O", 0.3997, 0.143, 0.8603], ["O", 0.1404, 0.5126, 0.816], ["O", 0.4516, 0.2904, 0.8206], ["O", 0.5055, 0.993, 0.5968], ["O", 0.3553, 0.4943, 0.6459], ["O", 0.7095, 0.9406, 0.7446], ["O", 0.9121, 0.0105, 0.6724], ["N", 0.3231, 0.1689, 0.9613], ["O", 0.3914, 0.4019, 0.8655], ["Ge", 0.1872, 0.0071, 0.9458], ["O", 0.6805, 0.2665, 0.6866], ["Ge", 0.4546, 0.7385, 0.9019], ["O", 0.0473, 0.8496, 0.6799], ["O", 0.7176, 0.073, 0.6383], ["Ge", 0.0085, 0.3669, 0.7348], ["O", 0.1768, 0.133, 0.7001], ["O", 0.0255, 0.9757, 0.9642], ["Ge", 0.9882, 0.3376, 0.9507], ["O", 0.4522, 0.0431, 0.8077], ["O", 0.5075, 0.9705, 0.9614], ["Ge", 0.0698, 0.0181, 0.675], ["Ge", 0.7579, 0.1454, 0.8189], ["Ge", 0.5865, 0.5717, 0.7211], ["O", 0.2007, 0.2154, 0.7556], ["O", 0.799, 0.6668, 0.5973], ["N", 0.9204, 0.2821, 0.9175], ["O", 0.9808, 0.2025, 0.7229], ["Ge", 0.7262, 0.8776, 0.8557], ["Ge", 0.2262, 0.6612, 0.7361], ["O", 0.2002, 0.6814, 0.7695], ["Ge", 0.3486, 0.3898, 0.899], ["O", 0.1481, 0.1055, 0.8572], ["O", 0.5325, 0.3817, 0.6607], ["Ge", 0.3162, 0.2452, 0.8465], ["O", 0.655, 0.6687, 0.6451], ["Ge", 0.1683, 0.1348, 0.6131], ["N", 0.1479, 0.5043, 0.7169], ["Ge", 0.0995, 0.3507, 0.83], ["O", 0.0818, 0.3814, 0.8639], ["Ge", 0.0272, 0.7196, 0.7024], ["O", 0.5792, 0.8529, 0.8798], ["O", 0.5282, 0.2519, 0.7673], ["Ge", 0.0935, 0.0752, 0.8909], ["Ge", 0.4745, 0.3335, 0.9496], ["N", 0.2033, 0.8589, 0.9602], ["Ge", 0.6178, 0.2859, 0.6551], ["N", 0.1289, 0.9619, 0.9114], ["Ge", 0.5156, 0.5249, 0.6607], ["O", 0.5012, 0.5304, 0.5975], ["O", 0.9786, 0.4777, 0.9639], ["Ge", 0.5449, 0.1132, 0.7771], ["O", 0.6867, 0.2333, 0.8374], ["O", 0.959, 0.3151, 0.6539], ["O", 0.8513, 0.8843, 0.9194], ["O", 0.9733, 0.9541, 0.7347], ["Ge", 0.956, 0.4869, 0.6556], ["O", 0.8749, 0.2116, 0.5959], ["O", 0.3587, 0.819, 0.9137], ["O", 0.3137, 0.1294, 0.5966], ["Ge", 0.5067, 0.1712, 0.833], ["Ge", 0.8973, 0.6706, 0.7688], ["O", 0.495, 0.5386, 0.7497], ["Ge", 0.0637, 0.5363, 0.7874], ["O", 0.646, 0.4509, 0.7186], ["O", 0.3337, 0.6734, 0.9635], ["N", 0.2908, 0.6173, 0.5975], ["O", 0.483, 0.5665, 0.6924], ["O", 0.2043, 0.7717, 0.7109], ["Ge", 0.5895, 0.9243, 0.6202], ["N", 0.3529, 0.5498, 0.9106], ["O", 0.1466, 0.3524, 0.9628], ["Ge", 0.4234, 0.5938, 0.9452], ["O", 0.9374, 0.2164, 0.8196], ["Ge", 0.0927, 0.1315, 0.73], ["O", 0.7425, 0.8753, 0.9671], ["O", 0.5959, 0.2746, 0.5941], ["N", 0.7937, 0.7475, 0.7737], ["O", 0.1779, 0.1076, 0.6463], ["Ge", 0.7742, 0.4169, 0.7075], ["Ge", 0.5429, 0.9007, 0.7329], ["La", 0.3463, 0.7074, 0.6784], ["O", 0.833, 0.3274, 0.728], ["O", 0.8387, 0.6764, 0.9633], ["N", 0.4753, 0.4906, 0.9636], ["O", 0.6216, 0.3322, 0.9621], ["Ge", 0.7993, 0.8451, 0.7444], ["O", 0.0169, 0.0227, 0.5971], ["Ge", 0.3458, 0.8367, 0.9484], ["O", 0.1912, 0.8133, 0.5979], ["La", 0.7411, 0.019, 0.9284], ["O", 0.4765, 0.9834, 0.7522], ["N", 0.7848, 0.3824, 0.636], ["La", 0.3974, 0.3503, 0.7778], ["Ge", 0.8573, 0.829, 0.951], ["O", 0.4706, 0.8112, 0.6424], ["O", 0.728, 0.7394, 0.7156], ["O", 0.231, 0.3117, 0.8216], ["Ge", 0.4707, 0.1297, 0.6113], ["O", 0.9486, 0.6646, 0.7346], ["N", 0.1713, 0.2535, 0.9055], ["Ge", 0.0272, 0.2747, 0.8922], ["O", 0.7141, 0.1439, 0.7852], ["O", 0.0259, 0.3826, 0.7694], ["Ge", 0.6702, 0.6915, 0.6107], ["O", 0.8506, 0.1747, 0.9653], ["La", 0.7905, 0.1041, 0.6886], ["Ge", 0.8338, 0.2497, 0.6265], ["O", 0.4702, 0.3543, 0.915], ["N", 0.9233, 0.5713, 0.7925], ["O", 0.93, 0.0836, 0.885], ["N", 0.4809, 0.1173, 0.6455], ["N", 0.9132, 0.5482, 0.6865], ["O", 0.5617, 0.934, 0.6985], ["N", 0.6588, 0.8392, 0.5988], ["Ge", 0.3333, 0.4967, 0.6114], ["O", 0.9995, 0.5188, 0.5967], ["O", 0.2157, 0.3153, 0.5998], ["O", 0.6903, 0.9813, 0.8338]]}, "definitions": "The barrier for holes is the channel's valence edge less the insulator's, and that for electrons is the insulator's conduction edge less the channel's. By our own rule, the glass's valence edge passes over one filled level for every 20 anions, which in oxides usually puts it 0.2 to 0.7 eV under the highest, and with nitrogen can put it further. Its conduction edge passes over up to as many empty levels that are spread over fewer than ten atoms.", "run_times": ["r²SCAN and HSE06 on the channel's crystal (4 atoms): 11 s on 16 vCPUs (Intel Xeon).", "melt, quench and vibrations of the glass with PET-MAD, 6 runs (111 atoms): 2,369 to 2,764 s each on 4 vCPUs (AMD EPYC).", "r²SCAN relaxation of the glass in the DFT code, 6 runs (111 atoms): 261 to 869 s each on 16 vCPUs (AMD EPYC, Intel Xeon).", "levels of the glass in the DFT code, once with HSE06 and twice with dielectric-dependent PBE0, 6 runs (111 atoms): 520 to 758 s each on 16 vCPUs (AMD EPYC, Intel Xeon).", "melt and quench of the insulator on the channel with PET-MAD, 10 runs (290 atoms): 1,099 to 2,039 s each on 16 vCPUs (AMD EPYC).", "r²SCAN relaxation of the stack in the DFT code, 10 runs (380 atoms): 411 to 968 s each on 16 vCPUs (AMD EPYC, Intel Xeon)."]}